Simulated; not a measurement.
{"material": "amorphous La₅₅Al₄₅ oxynitride with 27% N", "family": "amorphous high-κ oxides", "design": {"base": "Al", "second": "La", "second_percent": 55, "third": null, "third_percent": 0, "fourth": null, "fourth_percent": 0, "nitrogen": 27}, "nominal_atomic_percent": {"Al": 19.38, "La": 23.69, "N": 15.37, "O": 41.56}, "method": "One cell of this glass, which learned potentials quenched from the melt and DFT then relaxed. One cell's values scatter about the glass's. Springs kept the hot anions from pairing. So fast a quench leaves more disorder than a real glass has, and the composition may really crystallise or unmix. VASP then calculated the cells in r²SCAN+rVV10 at one k-point, without spin. A cell counts as relaxed if no force is over 0.15 eV/Å. A learned potential proposes how the ions follow a strain or a field, and directions in which it slides are pinned. That can leave one cell's modulus a fifth too high. The moduli are Voigt's averages, an upper bound. Neighbours are counted within 1.32 times the cation's usual distance to its three nearest anions, and their means are over the cations. The mean bond length averages each kind of bond's median. The formation energy is from the elements' crystals and molecules, whose runs had their own cutoff and k-meshes, with no correction. The electrons' responses are plain r²SCAN's. The spectrum is of independent electrons on a finer mesh, with the empty bands raised by HSE06's shift. Tauc's line is fitted where α is 30,000 to 200,000 per cm, and no gap is given where it ends well below the cells' lowest transitions. The index is at 633 nm, from ε∞ in a finite field, with that spectrum's dispersion.", "check_against_measurements": {"summary": "Against measurements on dense films and bulk glasses of oxides and oxynitrides, this method's mean error, and its root-mean-square error in a change, were: density 1% low and 5% (45 cases); Young's modulus 18% low and 21% (29 cases); index 1% high and 3% (34 cases); dielectric constant κ 3% low and 37% (76 cases); Tauc gap 13% low and 23% (31 cases, and 1 with no value). Over amorphous materials of all sorts, they were 1% high and 2% for 50 bond lengths, and 1% high and 13% for 53 coordination numbers. No formation energy or thermal conductivity was compared.", "properties": {"density": {"bar": "met", "least_change_taken_as_resolved": "12%"}, "Young's modulus": {"bar": "missed, with an error in a change of 21% (23% among films), against a bar of 11% and 64% for predicting no change", "least_change_taken_as_resolved": "26%"}, "refractive index": {"bar": "missed, with an error in a change of 4.1% among films, against a bar of 3.5% and 19% for predicting no change", "least_change_taken_as_resolved": "7%"}, "dielectric constant κ": {"bar": "missed, with an error in a change of 37% (45% among films), against a bar of 15% and 90% for predicting no change", "least_change_taken_as_resolved": "57%"}, "Tauc gap": {"bar": "missed, with an error in a change of 23%, against a bar of 9% and 39% for predicting no change", "least_change_taken_as_resolved": "26%"}, "mean bond length": {"bar": "missed, with an error in a change of 2.7% among films, against a bar of 2% and 22% for predicting no change", "least_change_taken_as_resolved": "4%"}, "mean coordination number": {"bar": "missed, with an error in a change of 13% (15% among films), against a bar of 10% and 69% for predicting no change", "least_change_taken_as_resolved": "17%"}}}, "known_limit": "In the comparison with measurements, five of nine films with much La or Zr had a calculated κ of 1.6 to 1.8 times the measured one, though two of LaLuO₃ had a third too little. So a rise in κ that comes from adding either may not be real.", "atoms_in_the_cell": {"Al": 20, "La": 24, "N": 16, "O": 42}, "density_g_per_cm3": 5.289, "youngs_modulus_gpa": 110.745, "mean_coordination": 5.409, "mean_bond_length_angstrom": 2.275, "formation_energy_ev_per_atom": -2.883, "static_dielectric_constant": 20.221, "refractive_index": 2.127, "tauc_gap_ev": 3.838, "bulk_modulus_gpa": 100.313, "shear_modulus_gpa": 42.077, "electronic_dielectric_constant": 4.329, "hse06_gap_between_levels_at_gamma_ev": 3.59, "failures": [], "structure_from_the_learned_potential": {"cubic_cell_side_angstrom": 11.457, "positions_angstrom": {"Al": [[7.178, 8.225, 3.655], [11.312, 4.092, 5.659], [11.284, 7.274, 9.296], [1.072, 7.368, 6.463], [7.14, 1.84, 2.73], [3.537, 8.866, 5.527], [1.9, 1.96, 1.057], [1.661, 9.838, 8.058], [5.227, 10.966, 3.897], [5.004, 1.546, 0.91], [10.069, 9.246, 4.99], [6.482, 7.103, 0.279], [7.899, 7.997, 9.288], [10.004, 6.63, 4.573], [1.452, 7.982, 0.333], [8.318, 2.365, 8.358], [8.771, 3.436, 5.121], [9.117, 0.981, 0.287], [2.937, 10.99, 10.735], [3.153, 2.39, 9.893]], "La": [[10.729, 0.808, 6.183], [6.049, 4.989, 3.125], [6.994, 9.507, 6.582], [10.855, 2.903, 2.513], [9.94, 10.244, 9.113], [1.626, 6.089, 3.56], [5.865, 0.195, 9.34], [7.061, 10.199, 0.678], [4.005, 8.31, 1.846], [3.274, 0.588, 6.988], [8.899, 5.553, 7.701], [5.115, 6.184, 6.272], [2.013, 4.571, 7.905], [6.002, 2.366, 6.048], [3.458, 4.764, 0.503], [2.954, 2.684, 3.967], [9.525, 7.275, 1.47], [7.914, 3.625, 0.106], [0.128, 1.849, 9.368], [1.89, 10.923, 3.99], [5.633, 4.199, 9.123], [11.352, 4.736, 11.192], [3.928, 8.014, 9.289], [11.416, 10.469, 1.515]], "N": [[3.927, 9.565, 3.843], [11.306, 7.467, 11.151], [8.951, 8.078, 4.076], [7.327, 3.039, 4.098], [1.182, 8.017, 8.212], [0.882, 0.978, 2.241], [2.093, 1.179, 10.808], [0.441, 11.207, 8.225], [3.677, 2.632, 8.151], [4.37, 0.91, 4.762], [9.495, 10.621, 0.228], [1.447, 3.838, 1.382], [9.605, 5.071, 5.485], [3.281, 10.331, 9.023], [6.885, 7.913, 1.874], [10.194, 2.439, 11.275]], "O": [[6.522, 4.578, 7.067], [8.706, 1.541, 1.975], [9.347, 5.016, 1.105], [3.555, 2.054, 1.77], [6.049, 0.372, 2.425], [7.474, 9.728, 9.241], [8.374, 3.906, 9.26], [6.646, 9.867, 4.259], [2.829, 6.987, 11.273], [6.151, 2.832, 1.603], [11.189, 5.524, 8.967], [4.595, 4.23, 4.783], [7.391, 0.997, 11.129], [6.349, 6.887, 4.495], [9.619, 7.834, 8.727], [7.983, 7.256, 10.847], [6.6, 2.133, 8.509], [2.012, 3.826, 10.083], [10.857, 6.187, 3.093], [8.493, 2.608, 6.651], [4.636, 11.363, 0.075], [9.398, 1.029, 8.644], [9.403, 10.138, 6.393], [2.257, 9.876, 6.289], [0.984, 3.926, 4.279], [2.061, 9.702, 0.171], [4.038, 5.791, 8.399], [3.879, 6.01, 2.454], [2.611, 7.345, 5.473], [1.533, 8.096, 2.127], [5.962, 5.419, 0.137], [7.049, 7.205, 7.99], [5.414, 8.39, 11.102], [10.294, 2.612, 4.746], [4.666, 2.625, 10.835], [11.016, 10.412, 4.063], [0.141, 3.101, 7.172], [5.854, 11.387, 7.067], [11.132, 7.839, 5.473], [1.55, 1.149, 5.435], [0.82, 5.619, 6.191], [4.767, 8.52, 6.736]]}}, "structure_relaxed_by_dft": {"cubic_cell_side_angstrom": 11.44, "positions_angstrom": {"Al": [[7.221, 8.226, 3.646], [11.316, 4.083, 5.647], [11.254, 7.265, 9.275], [1.075, 7.364, 6.442], [7.057, 1.872, 2.748], [3.504, 8.898, 5.486], [1.842, 1.831, 1.056], [1.655, 9.829, 8.004], [5.27, 10.966, 3.881], [4.913, 1.429, 0.998], [10.097, 9.236, 4.992], [6.461, 7.066, 0.272], [7.884, 7.998, 9.264], [10.028, 6.632, 4.511], [1.444, 7.961, 0.313], [8.337, 2.393, 8.37], [8.775, 3.462, 5.108], [9.115, 0.981, 0.328], [2.93, 10.938, 10.708], [3.12, 2.364, 9.909]], "La": [[10.787, 0.767, 6.118], [6.1, 5.082, 3.124], [6.968, 9.503, 6.581], [10.827, 2.955, 2.512], [9.932, 10.228, 9.042], [1.674, 6.077, 3.561], [5.876, 0.226, 9.341], [7.068, 10.14, 0.654], [3.997, 8.331, 1.818], [3.308, 0.585, 6.954], [8.844, 5.528, 7.656], [5.087, 6.227, 6.279], [1.997, 4.578, 7.912], [6.026, 2.403, 6.065], [3.464, 4.78, 0.469], [3.045, 2.766, 3.916], [9.514, 7.244, 1.416], [7.835, 3.557, 0.131], [0.124, 1.831, 9.342], [1.997, 11.09, 3.852], [5.591, 4.197, 9.13], [11.315, 4.663, 11.165], [3.908, 8.026, 9.268], [11.277, 10.338, 1.647]], "N": [[3.947, 9.6, 3.816], [11.254, 7.515, 11.12], [9.034, 8.123, 3.941], [7.319, 3.082, 4.097], [1.159, 8.02, 8.185], [0.655, 0.92, 2.142], [2.064, 1.128, 10.768], [0.438, 11.201, 8.162], [3.686, 2.617, 8.177], [4.457, 0.962, 4.749], [9.424, 10.584, 0.299], [1.575, 3.725, 1.421], [9.611, 5.092, 5.444], [3.256, 10.318, 8.977], [6.807, 7.783, 1.919], [10.182, 2.442, 11.256]], "O": [[6.489, 4.609, 7.103], [8.621, 1.668, 1.945], [9.265, 4.988, 1.084], [3.4, 1.523, 1.911], [6.044, 0.349, 2.37], [7.457, 9.728, 9.214], [8.395, 3.928, 9.287], [6.692, 9.869, 4.229], [2.779, 6.935, 11.202], [5.944, 2.83, 1.701], [11.192, 5.506, 8.994], [4.594, 4.313, 4.793], [7.394, 0.993, 11.123], [6.474, 6.92, 4.6], [9.586, 7.794, 8.687], [7.962, 7.356, 10.862], [6.615, 2.171, 8.54], [1.975, 3.793, 10.072], [10.878, 6.115, 3.046], [8.494, 2.712, 6.673], [4.638, 11.285, 0.037], [9.377, 1.022, 8.619], [9.381, 10.087, 6.394], [2.229, 9.905, 6.231], [1.033, 3.906, 4.289], [2.114, 9.652, 0.206], [4.018, 5.79, 8.416], [3.918, 6.004, 2.428], [2.619, 7.35, 5.458], [1.551, 7.997, 2.104], [5.978, 5.381, 0.081], [6.993, 7.217, 7.991], [5.373, 8.336, 11.095], [10.289, 2.623, 4.746], [4.563, 2.599, 10.944], [11.095, 10.45, 4.19], [0.152, 3.101, 7.163], [5.898, 11.417, 7.064], [11.128, 7.816, 5.44], [1.623, 1.225, 5.381], [0.833, 5.613, 6.178], [4.733, 8.571, 6.706]]}}, "run_times": ["melt and quench on the learned potential PET-MAD-S 1.6 (with VASP's single points, to correct its pressure), 6 runs (100 to 102 atoms): 6,630 to 7,653 s each on 4 vCPUs (AMD EPYC).", "r²SCAN+rVV10 relaxation in VASP, 6 runs (100 to 102 atoms): 442 to 1,111 s each on 16 vCPUs (AMD EPYC, Intel Xeon).", "r²SCAN response to a field in VASP, 4 runs (100 to 102 atoms): 1,927 to 4,717 s each on 16 vCPUs (AMD EPYC, Intel Xeon).", "r²SCAN+rVV10 force constants in VASP, 4 runs (100 to 102 atoms): 806 to 1,756 s each on 16 vCPUs (AMD EPYC, Intel Xeon).", "r²SCAN+rVV10 elastic constants in VASP, 6 runs (100 to 102 atoms): 2,062 to 4,326 s each on 16 vCPUs (AMD EPYC).", "HSE06 levels in VASP, 4 runs (100 to 102 atoms): 271 to 478 s each on 16 vCPUs (AMD EPYC, Intel Xeon).", "r²SCAN optical spectrum in VASP, 4 runs (100 to 102 atoms): 1,029 to 1,583 s each on 16 vCPUs (AMD EPYC, Intel Xeon)."]}